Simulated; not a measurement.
{"material": "amorphous SiO₂/largely crystalline HfO₂ with an oxide layer of 75% Gd and 25% Be", "family": "dipole layers between amorphous silica and largely crystalline hafnia", "design": {"dopant": "Be", "codopant": "Gd", "share": 75}, "added_cations_1e14_per_cm2": {"Be": 1.81, "Gd": 5.44}, "method": "Learned potentials made this structure. NEP89 quenched the two films, and PET-MAD relaxed them, and then, with every mass set to 25 u, melted the middle of the stack at 5000 K, held it at 3200 K for 4.5 ps, cooled it to 1400 K in 9 ps and then to 100 K, and relaxed it. r²SCAN in VASP at 420 eV (PAW, Γ point, dipole correction) then relaxed it for up to 12 steps, towards 0.12 eV/Å. Atoms tagged 0 stayed where the potentials put them, and those tagged 2 moved as one body. A threshold shift is the vacuum step of a blank, which is the same stack with a layer of HfO₂, less this stack's. The learned potential is poor for open 4f shells, so it melted Y in place of Gd, and only the DFT relaxation tells the two apart. There Gd is trivalent, with its 4f electrons held in the core, so their levels are left out of the gap. Our DFT code has no PAW file of Eu, Gd or Yb with 4f in the core, so VASP calculated these cells. The undoped ones are our DFT code's.", "check_against_measurements": "This method missed its check: for six elements, differences between mean shifts were 0.32 V off, where 0.25 was allowed and predicting no change gives 0.44. That supports a large change's direction, and not its size. The other quantities are unchecked. No measured shift was compared for Be. Measured with Gd alone, in other stacks: about −0.35 V from a cap of unknown dose, though +0.11 V without the gate's silicon overlayer (Caraveo-Frescas et al., Applied Physics Letters, 2012).", "limits": "There is no silicon channel, gate metal or fixed charge, and the layer was put at the interface by hand. The potentials have no explicit long-range electrostatics. PET-MAD's energies favour large dipoles more than r²SCAN's do, so it probably exaggerates differences between layers. The slab's free faces can set its gap. The melt's height is fixed by an assumed volume for each oxide, which the added thickness mostly repeats.", "note": "This is one small glass. Its step scatters from glass to glass by 0.6 to 1.2 V, depending on the layer, so only the mean of many is a prediction. A state's shares are of its weight inside VASP's PAW spheres, and another division would give other shares.", "zero_of_the_shifts": "The blank only adds HfO₂ to HfO₂, which should shift nothing, yet its vacuum step lies 0.26 ± 0.05 V from that of the stack with no layer, for an unknown cause. So the zero of these shifts is unsure by about that much, and those from the blank were mostly more negative than the measured ones.", "threshold_shift_of_all_cells_V": {"mean": -0.339, "standard_error": 0.062, "cells": 125, "mean_from_the_stack_with_no_layer": -0.072}, "r2SCAN": {"vacuum_step_hafnia_less_silica_eV": -1.326, "slab_gap_eV": 4.436, "highest_filled_state_shares": {"O": 0.96, "Si": 0.0, "Hf": 0.01, "Gd": 0.02, "Be": 0.0}, "lowest_empty_state_shares": {"O": 0.16, "Si": 0.0, "Hf": 0.73, "Gd": 0.11, "Be": 0.0}, "threshold_shift_V": -0.673, "largest_force_left_eV_per_angstrom": 0.14, "dopants": {"Be": {"effective_coordination_number": 3.34, "oxygen_bond_angstrom": 1.608, "share_of_its_oxygens_on_Si": 0.14, "share_of_its_oxygens_on_Hf": 0.86}, "Gd": {"effective_coordination_number": 4.79, "oxygen_bond_angstrom": 2.24, "share_of_its_oxygens_on_Si": 0.25, "share_of_its_oxygens_on_Hf": 0.75}}, "Si_O_Si_bridges": 43, "oxygens_on_one_Si": 10, "O_O_bonds": 0}, "HSE06_on_that_structure": {"slab_gap_eV": 5.476}, "structure_from_the_learned_potentials": {"cell_angstrom": [10.5, 10.5, 29.0], "elements": "O O O O Si O O Si O O O Si O O Si O O Si O O O O O O O O O O Si O Si O Si O O Si O Si O O O O Si O Si O O Si O O Si Si Si O O Si O O O O O Si Si O Si Si O Si Si Si O O O O O O O O O O O Hf Hf O Hf Hf O O O O O O O O O O O O O Hf O Hf O Hf O O O Hf O O O O Hf O O O O O Hf O Hf O Hf Hf Hf Hf Hf Hf Hf Hf O O O Hf Hf O O Hf O O O Hf O Hf Gd Gd Be Gd O Gd Be O O O O Gd O Gd O O O O O", "tags": "1011110101001111001100110100100110001000100101010101011100000001010010011121111122212121112221212222221212111222111122121121111121221222222211121111111111111111111", "positions_angstrom": [[9.137, 1.122, 10.762], [8.316, 8.392, 5.54], [5.107, 4.43, 12.156], [2.203, 0.264, 12.214], [2.963, 1.845, 14.956], [8.269, 4.917, 12.636], [6.318, 6.711, 5.362], [3.661, 0.938, 12.196], [1.421, 1.264, 5.616], [6.533, 0.693, 10.247], [6.534, 1.057, 6.04], [5.37, 5.598, 6.053], [4.614, 9.266, 10.295], [4.425, 5.138, 9.67], [7.917, 0.078, 10.814], [3.845, 0.678, 15.696], [9.181, 1.003, 5.682], [1.27, 0.757, 8.912], [7.606, 10.247, 12.405], [0.026, 2.986, 12.143], [0.269, 9.429, 5.816], [5.67, 9.144, 5.848], [8.396, 7.483, 12.49], [3.235, 7.423, 9.171], [2.613, 5.385, 7.656], [6.714, 6.032, 10.821], [7.86, 4.992, 8.218], [8.038, 2.604, 7.398], [5.167, 5.579, 11.056], [3.978, 0.631, 5.816], [2.709, 4.539, 6.272], [9.223, 6.043, 10.324], [3.651, 8.013, 10.629], [3.137, 3.019, 6.569], [5.168, 0.045, 8.114], [8.206, 8.943, 8.44], [1.172, 9.97, 9.895], [0.126, 0.5, 6.199], [1.202, 4.577, 5.68], [2.591, 0.856, 7.986], [1.009, 2.026, 9.891], [9.595, 8.329, 7.862], [6.825, 8.054, 6.123], [4.429, 6.943, 11.537], [2.78, 1.459, 6.485], [4.07, 1.252, 10.617], [8.992, 4.563, 5.878], [8.137, 6.217, 11.571], [10.44, 6.802, 5.888], [4.882, 10.479, 12.72], [10.389, 5.257, 6.361], [1.339, 9.586, 11.491], [3.793, 6.082, 8.497], [0.051, 9.27, 12.373], [9.359, 3.534, 9.82], [6.331, 0.083, 13.423], [3.939, 5.173, 5.384], [8.042, 10.459, 7.875], [7.034, 8.044, 7.752], [0.086, 0.824, 7.811], [4.993, 6.322, 7.454], [9.786, 8.22, 6.246], [7.77, 4.099, 6.868], [8.199, 9.162, 10.041], [9.235, 4.966, 9.087], [5.055, 0.218, 9.745], [6.305, 4.276, 6.21], [5.329, 0.082, 6.491], [10.145, 2.429, 10.691], [7.97, 1.132, 6.763], [10.423, 5.112, 7.995], [2.314, 8.303, 11.461], [7.127, 3.487, 19.742], [10.429, 6.922, 19.792], [5.757, 7.024, 23.584], [3.235, 3.215, 15.851], [4.619, 3.536, 20.015], [9.819, 3.533, 19.96], [9.539, 7.684, 15.238], [6.533, 9.42, 14.518], [8.52, 1.772, 21.822], [1.8, 8.769, 23.211], [4.386, 0.021, 22.111], [10.201, 4.507, 17.673], [9.633, 3.522, 22.111], [6.094, 5.405, 19.464], [5.798, 5.267, 21.628], [5.001, 4.915, 17.81], [7.257, 9.207, 17.198], [1.901, 8.461, 17.949], [8.199, 7.018, 23.637], [2.947, 0.02, 23.635], [3.271, 5.271, 21.823], [9.494, 0.206, 14.669], [0.506, 7.022, 23.583], [1.784, 0.091, 19.546], [5.757, 3.52, 23.586], [0.549, 8.768, 21.626], [2.947, 3.52, 23.638], [1.799, 5.27, 23.21], [8.198, 0.02, 23.635], [7.052, 8.769, 23.212], [3.713, 7.757, 15.487], [1.8, 1.768, 23.211], [1.942, 3.532, 19.887], [0.548, 5.271, 21.624], [9.796, 0.058, 19.956], [0.585, 8.865, 19.411], [4.759, 6.99, 20.004], [3.27, 1.771, 21.822], [8.522, 8.769, 21.822], [8.519, 5.271, 21.821], [0.998, 3.528, 16.313], [4.78, 8.937, 17.794], [1.89, 2.219, 17.808], [9.696, 8.916, 17.992], [8.198, 3.522, 23.638], [5.798, 1.762, 21.629], [5.493, 8.393, 15.969], [0.547, 1.761, 21.627], [3.426, 3.619, 18.379], [4.603, 0.032, 19.959], [7.05, 1.768, 23.213], [5.874, 8.698, 19.479], [9.152, 8.956, 13.773], [0.683, 5.06, 19.443], [0.717, 1.769, 19.495], [8.515, 3.4, 18.297], [4.385, 3.521, 22.115], [5.93, 1.721, 19.568], [2.947, 7.02, 23.636], [5.798, 8.768, 21.628], [7.537, 5.058, 17.699], [9.636, 0.021, 22.109], [7.05, 5.27, 23.213], [3.27, 8.77, 21.821], [0.507, 3.522, 23.58], [4.385, 7.022, 22.112], [5.758, 0.021, 23.584], [0.506, 0.02, 23.583], [9.775, 1.715, 17.972], [8.504, 0.023, 18.189], [7.115, 10.477, 19.619], [9.636, 7.021, 22.109], [8.398, 7.264, 17.151], [2.057, 6.916, 16.379], [6.205, 5.171, 16.638], [6.57, 3.752, 13.43], [6.426, 6.713, 16.144], [3.239, 10.451, 17.967], [10.262, 1.477, 14.815], [7.183, 7.16, 19.217], [6.233, 4.031, 15.51], [9.838, 3.04, 15.136], [1.347, 1.709, 15.067], [10.223, 4.486, 13.555], [1.158, 5.134, 15.146], [5.682, 2.062, 16.129], [4.58, 1.883, 18.05], [3.51, 2.061, 13.401], [6.478, 1.588, 14.035], [2.127, 5.194, 17.874], [7.228, 1.806, 17.71]]}, "structure_after_r2SCAN": {"cell_angstrom": [10.5, 10.5, 29.0], "elements": "O O O O Si O O Si O O O Si O O Si O O Si O O O O O O O O O O Si O Si O Si O O Si O Si O O O O Si O Si O O Si O O Si Si Si O O Si O O O O O Si Si O Si Si O Si Si Si O O O O O O O O O O O Hf Hf O Hf Hf O O O O O O O O O O O O O Hf O Hf O Hf O O O Hf O O O O Hf O O O O O Hf O Hf O Hf Hf Hf Hf Hf Hf Hf Hf O O O Hf Hf O O Hf O O O Hf O Hf Gd Gd Be Gd O Gd Be O O O O Gd O Gd O O O O O", "tags": "1011110101001111001100110100100110001000100101010101011100000001010010011121111122212121112221212222221212111222111122121121111121221222222211121111111111111111111", "positions_angstrom": [[9.187, 1.106, 10.645], [8.316, 8.392, 5.54], [5.094, 4.377, 12.101], [2.296, 0.216, 12.188], [3.096, 1.749, 14.832], [8.39, 4.979, 12.562], [6.318, 6.711, 5.362], [3.76, 0.872, 12.144], [1.421, 1.264, 5.616], [6.584, 0.676, 10.214], [6.534, 1.057, 6.04], [5.37, 5.598, 6.053], [4.665, 9.238, 10.276], [4.428, 5.129, 9.652], [7.981, 0.063, 10.751], [3.974, 0.558, 15.513], [9.181, 1.003, 5.682], [1.27, 0.757, 8.912], [7.73, 10.244, 12.329], [0.028, 2.895, 12.136], [0.269, 9.429, 5.816], [5.67, 9.144, 5.848], [8.373, 7.559, 12.418], [3.25, 7.427, 9.165], [2.613, 5.385, 7.656], [6.734, 5.992, 10.818], [7.86, 4.992, 8.218], [8.038, 2.604, 7.398], [5.179, 5.551, 11.037], [3.978, 0.631, 5.816], [2.709, 4.539, 6.272], [9.234, 6.102, 10.264], [3.69, 7.999, 10.62], [3.137, 3.019, 6.569], [5.168, 0.045, 8.114], [8.206, 8.943, 8.44], [1.194, 9.978, 9.897], [0.126, 0.5, 6.199], [1.202, 4.577, 5.68], [2.591, 0.856, 7.986], [1.038, 2.057, 9.852], [9.595, 8.329, 7.862], [6.825, 8.054, 6.123], [4.46, 6.922, 11.525], [2.78, 1.459, 6.485], [4.13, 1.229, 10.577], [8.992, 4.563, 5.878], [8.169, 6.267, 11.524], [10.44, 6.802, 5.888], [4.977, 10.384, 12.65], [10.389, 5.257, 6.361], [1.384, 9.57, 11.479], [3.793, 6.082, 8.497], [0.091, 9.278, 12.352], [9.36, 3.556, 9.851], [6.442, 0.001, 13.321], [3.939, 5.173, 5.384], [8.042, 10.459, 7.875], [7.034, 8.044, 7.752], [0.086, 0.824, 7.811], [4.993, 6.322, 7.454], [9.786, 8.22, 6.246], [7.77, 4.099, 6.868], [8.226, 9.127, 10.029], [9.235, 4.966, 9.087], [5.103, 0.191, 9.728], [6.305, 4.276, 6.21], [5.329, 0.082, 6.491], [10.173, 2.42, 10.657], [7.97, 1.132, 6.763], [10.423, 5.112, 7.995], [2.342, 8.273, 11.446], [7.347, 3.286, 19.507], [10.611, 6.76, 19.534], [5.987, 6.845, 23.314], [3.429, 3.099, 15.736], [4.847, 3.408, 19.768], [10.041, 3.364, 19.707], [9.731, 7.535, 15.016], [6.745, 9.338, 14.395], [8.749, 1.593, 21.552], [2.029, 8.59, 22.94], [4.616, -0.158, 21.841], [10.362, 4.417, 17.474], [9.863, 3.344, 21.841], [6.281, 5.193, 19.22], [6.027, 5.088, 21.358], [5.2, 4.706, 17.542], [7.476, 8.962, 17.045], [2.135, 8.274, 17.768], [8.428, 6.84, 23.366], [3.177, -0.159, 23.365], [3.5, 5.092, 21.552], [9.583, 0.142, 14.717], [0.736, 6.843, 23.312], [1.973, -0.074, 19.32], [5.987, 3.341, 23.316], [0.779, 8.59, 21.355], [3.177, 3.341, 23.368], [2.029, 5.091, 22.94], [8.428, -0.159, 23.364], [7.281, 8.59, 22.941], [4.008, 7.6, 15.251], [2.029, 1.589, 22.94], [2.149, 3.372, 19.659], [0.777, 5.092, 21.354], [10.0, -0.11, 19.693], [0.793, 8.706, 19.173], [4.981, 6.8, 19.741], [3.5, 1.592, 21.552], [8.751, 8.59, 21.551], [8.748, 5.092, 21.55], [1.179, 3.448, 16.169], [4.999, 8.712, 17.585], [2.064, 2.074, 17.596], [9.951, 8.777, 17.726], [8.428, 3.343, 23.368], [6.027, 1.583, 21.358], [5.765, 8.212, 15.796], [0.777, 1.582, 21.356], [3.614, 3.451, 18.165], [4.845, -0.163, 19.711], [7.28, 1.589, 22.942], [6.136, 8.504, 19.229], [9.204, 8.928, 13.741], [0.894, 4.902, 19.215], [0.918, 1.602, 19.25], [8.719, 3.223, 18.067], [4.614, 3.342, 21.844], [6.162, 1.52, 19.32], [3.177, 6.841, 23.366], [6.028, 8.589, 21.358], [7.709, 4.848, 17.473], [9.866, -0.158, 21.839], [7.28, 5.091, 22.942], [3.5, 8.591, 21.551], [0.737, 3.343, 23.31], [4.615, 6.843, 21.841], [5.987, -0.158, 23.314], [0.736, -0.158, 23.312], [9.975, 1.561, 17.736], [8.731, -0.146, 17.915], [7.346, 10.299, 19.351], [9.865, 6.842, 21.839], [8.681, 7.009, 17.02], [2.29, 6.803, 16.122], [6.417, 5.033, 16.391], [6.73, 3.638, 13.149], [6.697, 6.548, 15.938], [3.453, 10.271, 17.745], [10.365, 1.429, 14.752], [7.408, 6.937, 19.028], [6.436, 3.972, 15.218], [9.975, 3.002, 15.045], [1.478, 1.656, 14.908], [10.354, 4.513, 13.472], [1.375, 5.018, 14.984], [5.822, 2.045, 15.94], [4.761, 1.72, 17.876], [3.66, 2.027, 13.298], [6.603, 1.504, 13.891], [2.307, 5.015, 17.638], [7.423, 1.634, 17.476]]}, "run_times": ["melt and quench of 2 cells with the learned potential PET-MAD, 64 runs (163 atoms): 2,070 to 7,181 s each on 4 vCPUs (AMD EPYC, Intel Xeon).", "r²SCAN relaxation in VASP, 127 runs (163 atoms): 736 to 7,932 s each on 16 vCPUs (AMD EPYC, Intel Xeon).", "HSE06 single point in VASP, 4 runs (163 atoms): 1,262 to 3,246 s each on 16 vCPUs (AMD EPYC)."]}